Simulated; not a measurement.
{"series": "Na_ad in monolayer WS₂", "what_changes": "the biaxial strain", "about": "These values are gathered from the members' own records, and the series may have further members that aren't given here. A pair of members is compared in the methods that have both. The methods disagree on it if two put it in opposite orders, each by more than any stated margin, and it's otherwise too close to tell if one is within that margin. Signs are counted likewise. A percentage is null where the mean size is within the margin. Agreement between methods doesn't show that they're right.", "quantities": [{"quantity": "the neutral defect's formation energy, with every element from its own phase, in eV", "methods_and_checks": ["Plane-wave DFT, of single defects or pairs in free-standing monolayers, in cells of 72 to 252 sites at Γ, with no spin–orbit coupling. Each charge's lowest shape and spin was searched for, and charged cells are corrected to a lone defect. HSE06, r²SCAN+rVV10 and rev-vdW-DF2 are relaxed on their own lattices. The screened hybrid, whose exact exchange follows the sheet's screening, is a single point on HSE06's structure. X_Y is X on a site of Y, v a vacancy, ad an adatom and i an interstitial. The levels missed their lab check, by about 15% of the gap against 12 that were measured on substrates, and ordered those no better than chance. HSE06's type of doping was right in 24 of 26 cases. No formation energy was checked against a measurement."], "members": [{"member": "-2%", "HSE06": 0.36, "r²SCAN+rVV10": 0.07, "rev-vdW-DF2": 0.05}, {"member": "0%", "note": "A carrier spreads over the cell, so this value depends on the cell's size. In r²SCAN+rVV10 it moves by +0.24 eV from Γ to the zone's boundary.", "HSE06": 0.25, "r²SCAN+rVV10": -0.04, "rev-vdW-DF2": 0.06}, {"member": "+2%", "note": "A carrier spreads over the cell, so this value depends on the cell's size. In r²SCAN+rVV10 it moves by +0.34 eV from Γ to the zone's boundary.", "HSE06": -0.15, "r²SCAN+rVV10": -0.41, "rev-vdW-DF2": -0.25}, {"member": "+4%", "note": "A carrier spreads over the cell, so this value depends on the cell's size. In r²SCAN+rVV10 it moves by +0.35 eV from Γ to the zone's boundary.", "HSE06": -0.52, "r²SCAN+rVV10": -0.75, "rev-vdW-DF2": -0.57}], "agreement": {"margin": 0.1, "all methods": {"on_each_member's_sign": {"agree": 2, "disagree": 0, "too_close_to_tell": 2}, "on_each_pair's_order": {"agree": 5, "disagree": 0, "too_close_to_tell": 1}}, "r²SCAN+rVV10 against HSE06": {"on_each_member's_sign": {"agree": 2, "disagree": 0, "too_close_to_tell": 2}, "on_each_pair's_order": {"agree": 6, "disagree": 0}, "mean_difference": -0.267, "mean_absolute_difference_as_percent_of_the_mean_size": 83.6, "mean_absolute_difference_in_changes_between_members_as_percent_of_their_mean_size": 6.9}, "rev-vdW-DF2 against HSE06": {"on_each_member's_sign": {"agree": 2, "disagree": 0, "too_close_to_tell": 2}, "on_each_pair's_order": {"agree": 5, "disagree": 0, "too_close_to_tell": 1}, "mean_difference": -0.162, "mean_absolute_difference_as_percent_of_the_mean_size": 50.8, "mean_absolute_difference_in_changes_between_members_as_percent_of_their_mean_size": 28.6}}}, {"quantity": "the (+1/0) level, in eV above the middle of each method's own gap", "methods_and_checks": ["Plane-wave DFT, of single defects or pairs in free-standing monolayers, in cells of 72 to 252 sites at Γ, with no spin–orbit coupling. Each charge's lowest shape and spin was searched for, and charged cells are corrected to a lone defect. HSE06, r²SCAN+rVV10 and rev-vdW-DF2 are relaxed on their own lattices. The screened hybrid, whose exact exchange follows the sheet's screening, is a single point on HSE06's structure. X_Y is X on a site of Y, v a vacancy, ad an adatom and i an interstitial. The levels missed their lab check, by about 15% of the gap against 12 that were measured on substrates, and ordered those no better than chance. HSE06's type of doping was right in 24 of 26 cases. No formation energy was checked against a measurement."], "members": [{"member": "-2%", "note": "HSE06's gap is 2.55 eV. In r²SCAN+rVV10 with spin–orbit coupling a carrier spreads over the cell, unlike in HSE06.", "HSE06": 0.65, "screened hybrid": 0.63, "r²SCAN+rVV10": 0.54, "rev-vdW-DF2": 0.39}, {"member": "0%", "note": "HSE06's gap is 2.36 eV. A carrier spreads over the cell, so this is a shallow, band-like level whose depth is mostly set by the cell's size, above all in the screened hybrid. In r²SCAN+rVV10 it moves by +0.24 eV from Γ to the zone's boundary.", "HSE06": 0.72, "screened hybrid": 0.7, "r²SCAN+rVV10": 0.59, "rev-vdW-DF2": 0.51}, {"member": "+2%", "note": "HSE06's gap is 1.87 eV. A carrier spreads over the cell, so this is a shallow, band-like level whose depth is mostly set by the cell's size, above all in the screened hybrid. In r²SCAN+rVV10 it moves by +0.34 eV from Γ to the zone's boundary.", "HSE06": 0.49, "screened hybrid": 0.47, "r²SCAN+rVV10": 0.35, "rev-vdW-DF2": 0.36}, {"member": "+4%", "note": "HSE06's gap is 1.38 eV. A carrier spreads over the cell, so this is a shallow, band-like level whose depth is mostly set by the cell's size, above all in the screened hybrid. In r²SCAN+rVV10 it moves by +0.35 eV from Γ to the zone's boundary.", "HSE06": 0.25, "screened hybrid": 0.24, "r²SCAN+rVV10": 0.13, "rev-vdW-DF2": 0.15}], "agreement": {"margin": 0.1, "all methods": {"on_each_member's_sign": {"agree": 4, "disagree": 0}, "on_each_pair's_order": {"agree": 4, "disagree": 0, "too_close_to_tell": 2}}, "screened hybrid against HSE06": {"on_each_member's_sign": {"agree": 4, "disagree": 0}, "on_each_pair's_order": {"agree": 5, "disagree": 0, "too_close_to_tell": 1}, "mean_difference": -0.0175, "mean_absolute_difference_as_percent_of_the_mean_size": 3.3, "mean_absolute_difference_in_changes_between_members_as_percent_of_their_mean_size": 1.9}, "r²SCAN+rVV10 against HSE06": {"on_each_member's_sign": {"agree": 4, "disagree": 0}, "on_each_pair's_order": {"agree": 5, "disagree": 0, "too_close_to_tell": 1}, "mean_difference": -0.125, "mean_absolute_difference_as_percent_of_the_mean_size": 23.7, "mean_absolute_difference_in_changes_between_members_as_percent_of_their_mean_size": 6.4}, "rev-vdW-DF2 against HSE06": {"on_each_member's_sign": {"agree": 4, "disagree": 0}, "on_each_pair's_order": {"agree": 4, "disagree": 0, "too_close_to_tell": 2}, "mean_difference": -0.175, "mean_absolute_difference_as_percent_of_the_mean_size": 33.2, "mean_absolute_difference_in_changes_between_members_as_percent_of_their_mean_size": 35.7}}}]}